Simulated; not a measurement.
{"material": "amorphous SiO₂/largely crystalline HfO₂ with an oxide layer of 50% Ba and 50% Mg", "family": "dipole layers between amorphous silica and largely crystalline hafnia", "design": {"dopant": "Ba", "codopant": "Mg", "share": 50}, "added_cations_1e14_per_cm2": {"Ba": 3.63, "Mg": 3.63}, "method": "Learned potentials made this structure. NEP89 quenched the two films, and PET-MAD relaxed them, and then, with every mass set to 25 u, melted the middle of the stack at 5000 K, held it at 3200 K for 4.5 ps, cooled it to 1400 K in 9 ps and then to 100 K, and relaxed it. r²SCAN at 500 eV (PAW, Γ point, dipole correction) then relaxed it for up to 12 steps, towards 0.12 eV/Å. Atoms tagged 0 stayed where the potentials put them, and those tagged 2 moved as one body. The undoped stacks' and crystalline oxides' values were calculated beforehand in the DFT code, with the same PAW files. A threshold shift is the vacuum step of a blank, which is the same stack with a layer of HfO₂, less this stack's.", "check_against_measurements": "This method missed its check: for six elements, differences between mean shifts were 0.32 V off, where 0.25 was allowed and predicting no change gives 0.44. That supports a large change's direction, and not its size. The other quantities are unchecked. No measured shift was compared for Ba.", "limits": "There is no silicon channel, gate metal or fixed charge, and the layer was put at the interface by hand. The potentials have no explicit long-range electrostatics. PET-MAD's energies favour large dipoles more than r²SCAN's do, so it probably exaggerates differences between layers. The slab's free faces can set its gap. The melt's height is fixed by an assumed volume for each oxide, which the added thickness mostly repeats.", "note": "This is one small glass. Its step scatters from glass to glass by 0.6 to 1.2 V, depending on the layer, so only the mean of many is a prediction. A state's shares are as the DFT code divides it among the atoms, and another division would give other shares.", "zero_of_the_shifts": "The blank only adds HfO₂ to HfO₂, which should shift nothing, yet its vacuum step lies 0.26 ± 0.05 V from that of the stack with no layer, for an unknown cause. So the zero of these shifts is unsure by about that much, and those from the blank were mostly more negative than the measured ones.", "threshold_shift_of_all_cells_V": {"mean": -0.983, "standard_error": 0.074, "cells": 128, "mean_from_the_stack_with_no_layer": -0.718}, "r2SCAN": {"vacuum_step_hafnia_less_silica_eV": 0.052, "slab_gap_eV": 3.972, "highest_filled_state_shares": {"Si": 0.0, "O": 0.93, "Hf": 0.04, "Ba": 0.02, "Mg": 0.0}, "lowest_empty_state_shares": {"Si": 0.2, "O": 0.66, "Hf": 0.01, "Ba": 0.04, "Mg": 0.09}, "threshold_shift_V": -1.893, "largest_force_left_eV_per_angstrom": 0.096, "dopants": {"Ba": {"effective_coordination_number": 4.88, "oxygen_bond_angstrom": 2.68, "share_of_its_oxygens_on_Si": 0.65, "share_of_its_oxygens_on_Hf": 0.55}, "Mg": {"effective_coordination_number": 4.13, "oxygen_bond_angstrom": 2.042, "share_of_its_oxygens_on_Si": 1.0, "share_of_its_oxygens_on_Hf": 0.14}}, "Si_O_Si_bridges": 38, "oxygens_on_one_Si": 21, "O_O_bonds": 0}, "structure_from_the_learned_potentials": {"cell_angstrom": [10.5, 10.5, 29.0], "elements": "Si O O O O Si Si O O O Si O Si O O Si Si O Si Si O O O O O O O Si O O Si O O O O O O O Si O Si Si O O Si O Si O O O O Si O O O O Si O O O Si O O Si O O Si O O Si Si Si O O O O Hf O O Hf Hf O O O O O Hf O O O O O Hf O O O Hf O O O O O O Hf O O Hf Hf Hf O O O O O Hf O O Hf Hf Hf O O Hf O O Hf O O O O Hf Hf O O Hf O Hf O Hf Hf O Hf Hf O O Ba Mg Ba O Mg O O O O Ba O O Mg Mg Ba", "tags": "1111101001001000110101010100110100111100100110101001001000011110010110111121112112111211121211222122111121221212211111122222212121221122221222221111111111111111", "positions_angstrom": [[2.985, 4.227, 13.006], [3.637, 9.952, 16.446], [2.392, 1.404, 11.859], [9.955, 9.127, 14.262], [3.389, 3.749, 14.492], [1.683, 9.349, 5.955], [9.225, 6.908, 9.741], [3.358, 4.165, 8.551], [4.925, 0.256, 5.713], [8.902, 8.282, 10.514], [9.61, 0.079, 6.139], [5.833, 0.377, 8.179], [3.808, 2.048, 11.339], [0.012, 7.313, 8.831], [5.95, 8.423, 5.383], [5.747, 9.278, 8.449], [8.134, 2.205, 10.092], [3.865, 3.604, 11.78], [7.364, 8.308, 6.227], [2.222, 0.227, 16.249], [2.105, 6.207, 7.798], [5.044, 3.351, 18.296], [8.967, 1.576, 5.961], [5.731, 0.523, 18.041], [4.511, 8.769, 7.504], [5.524, 8.81, 9.948], [7.072, 8.589, 7.811], [4.584, 9.181, 5.91], [7.588, 0.666, 10.686], [6.013, 9.697, 12.299], [1.116, 0.447, 8.26], [9.612, 2.138, 10.822], [8.209, 4.13, 6.652], [3.106, 8.949, 5.232], [4.49, 7.662, 12.074], [9.825, 6.559, 13.411], [7.117, 3.28, 10.597], [5.179, 1.46, 11.89], [8.014, 2.541, 6.883], [8.266, 6.064, 8.552], [0.325, 10.374, 14.678], [0.682, 6.831, 7.427], [0.907, 7.991, 6.348], [3.376, 9.763, 11.168], [4.832, 9.069, 11.396], [1.533, 2.036, 8.245], [6.61, 0.705, 12.072], [8.243, 2.182, 8.455], [1.49, 4.94, 10.077], [2.145, 10.183, 7.267], [6.48, 2.259, 6.476], [1.883, 10.441, 11.305], [10.131, 0.107, 7.697], [10.202, 5.732, 6.771], [7.418, 1.28, 13.298], [7.892, 6.78, 6.058], [8.597, 5.654, 7.002], [3.987, 2.076, 7.285], [8.492, 9.428, 5.82], [1.954, 10.308, 14.562], [8.84, 5.552, 12.655], [3.618, 6.379, 10.129], [9.212, 5.74, 10.93], [5.31, 1.259, 6.917], [0.48, 10.253, 5.261], [3.726, 1.866, 9.758], [3.064, 2.584, 8.483], [1.184, 10.43, 9.778], [1.709, 7.617, 11.71], [2.675, 5.5, 9.118], [3.083, 6.886, 11.657], [3.732, 3.874, 19.11], [0.524, 10.254, 16.385], [9.363, 4.039, 12.819], [1.994, 9.317, 21.954], [6.788, 3.867, 16.207], [7.288, 9.557, 18.547], [2.449, 1.831, 15.991], [8.993, 9.317, 21.953], [3.794, 9.449, 18.423], [1.854, 6.943, 19.534], [3.745, 8.991, 23.767], [0.188, 5.46, 20.089], [3.746, 2.693, 20.26], [8.93, 0.357, 18.223], [1.99, 1.344, 21.753], [0.253, 4.298, 18.271], [8.998, 5.622, 17.976], [5.974, 5.907, 17.825], [5.494, 4.065, 21.953], [0.461, 4.13, 16.144], [8.994, 4.069, 21.956], [5.607, 6.87, 19.512], [3.794, 0.184, 20.049], [3.743, 1.298, 23.707], [0.243, 6.55, 23.718], [3.745, 10.43, 22.236], [5.584, 8.487, 18.095], [7.244, 6.549, 23.712], [1.995, 4.068, 21.951], [3.754, 7.812, 19.711], [7.199, 0.266, 20.158], [0.28, 2.77, 19.776], [5.53, 1.652, 19.681], [0.246, 3.739, 23.766], [3.791, 5.311, 19.865], [5.493, 7.844, 23.343], [0.243, 10.432, 22.237], [7.252, 4.285, 18.09], [7.242, 3.739, 23.768], [0.306, 0.26, 20.093], [0.243, 8.992, 23.766], [8.991, 1.345, 21.756], [2.297, 3.471, 18.452], [1.966, 1.682, 19.706], [7.274, 5.774, 12.94], [8.982, 8.371, 17.974], [8.967, 1.793, 19.602], [8.968, 6.835, 19.611], [8.993, 7.845, 23.344], [8.995, 6.596, 21.759], [3.745, 6.548, 23.715], [5.493, 2.593, 23.342], [5.491, 1.344, 21.756], [0.243, 1.298, 23.709], [1.305, 2.984, 14.885], [7.242, 8.99, 23.767], [2.038, 0.509, 18.079], [5.491, 6.592, 21.759], [7.29, 8.048, 19.912], [8.994, 2.593, 23.342], [1.993, 7.846, 23.347], [7.172, 2.796, 19.658], [7.262, 5.484, 20.067], [0.244, 5.184, 22.244], [5.495, 9.315, 21.951], [3.745, 5.182, 22.242], [7.244, 1.298, 23.714], [0.16, 9.597, 18.452], [7.244, 5.181, 22.241], [1.992, 6.596, 21.762], [1.994, 2.594, 23.339], [7.245, 10.432, 22.24], [3.744, 3.74, 23.767], [1.401, 5.972, 17.893], [10.305, 6.926, 15.928], [0.225, 4.042, 11.234], [5.73, 5.834, 15.159], [3.252, 5.794, 12.86], [9.521, 10.155, 10.597], [0.15, 8.047, 19.867], [1.923, 8.529, 18.153], [0.504, 10.038, 12.029], [10.414, 1.464, 14.336], [5.256, 1.88, 15.709], [9.036, 3.135, 18.059], [1.435, 3.778, 12.927], [9.09, 2.172, 12.984], [0.08, 8.161, 12.622], [6.175, 5.473, 10.642]]}, "structure_after_r2SCAN": {"cell_angstrom": [10.5, 10.5, 29.0], "elements": "Si O O O O Si Si O O O Si O Si O O Si Si O Si Si O O O O O O O Si O O Si O O O O O O O Si O Si Si O O Si O Si O O O O Si O O O O Si O O O Si O O Si O O Si O O Si Si Si O O O O Hf O O Hf Hf O O O O O Hf O O O O O Hf O O O Hf O O O O O O Hf O O Hf Hf Hf O O O O O Hf O O Hf Hf Hf O O Hf O O Hf O O O O Hf Hf O O Hf O Hf O Hf Hf O Hf Hf O O Ba Mg Ba O Mg O O O O Ba O O Mg Mg Ba", "tags": "1111101001001000110101010100110100111100100110101001001000011110010110111121112112111211121211222122111121221212211111122222212121221122221222221111111111111111", "positions_angstrom": [[2.946, 4.285, 12.844], [3.874, 9.638, 16.006], [2.408, 1.423, 11.843], [9.947, 9.031, 14.102], [3.469, 3.784, 14.278], [1.683, 9.349, 5.955], [9.237, 6.905, 9.738], [3.358, 4.165, 8.551], [4.925, 0.256, 5.713], [9.011, 8.281, 10.579], [9.61, 0.079, 6.139], [5.833, 0.377, 8.179], [3.81, 2.082, 11.313], [0.012, 7.313, 8.831], [5.95, 8.423, 5.383], [5.747, 9.278, 8.449], [8.089, 2.184, 10.083], [3.843, 3.681, 11.616], [7.364, 8.308, 6.227], [2.496, -0.026, 15.838], [2.105, 6.207, 7.798], [5.319, 3.146, 17.939], [8.967, 1.576, 5.961], [5.963, 0.308, 17.675], [4.511, 8.769, 7.504], [5.548, 8.799, 9.949], [7.072, 8.589, 7.811], [4.584, 9.181, 5.91], [7.494, 0.66, 10.641], [5.958, 9.727, 12.296], [1.116, 0.447, 8.26], [9.573, 2.025, 10.778], [8.209, 4.13, 6.652], [3.106, 8.949, 5.232], [4.423, 7.68, 12.044], [9.828, 6.479, 13.257], [7.094, 3.286, 10.562], [5.172, 1.544, 11.944], [8.014, 2.541, 6.883], [8.266, 6.064, 8.552], [0.468, 10.209, 14.366], [0.682, 6.831, 7.427], [0.907, 7.991, 6.348], [3.401, 9.818, 11.095], [4.809, 9.078, 11.379], [1.533, 2.036, 8.245], [6.574, 0.718, 12.048], [8.243, 2.182, 8.455], [1.48, 4.95, 10.064], [2.145, 10.183, 7.267], [6.48, 2.259, 6.476], [1.889, 10.437, 11.319], [10.131, 0.107, 7.697], [10.202, 5.732, 6.771], [7.434, 1.23, 13.266], [7.892, 6.78, 6.058], [8.597, 5.654, 7.002], [3.987, 2.076, 7.285], [8.492, 9.428, 5.82], [2.092, 10.056, 14.151], [8.812, 5.479, 12.55], [3.594, 6.433, 10.08], [9.203, 5.69, 10.847], [5.31, 1.259, 6.917], [0.48, 10.253, 5.261], [3.753, 1.851, 9.736], [3.064, 2.584, 8.483], [1.186, 10.433, 9.778], [1.663, 7.787, 11.535], [2.675, 5.5, 9.118], [2.997, 6.975, 11.57], [4.016, 3.675, 18.763], [0.815, 10.061, 16.061], [9.309, 3.961, 12.691], [2.287, 9.131, 21.584], [7.077, 3.698, 15.883], [7.563, 9.353, 18.169], [2.781, 1.564, 15.532], [9.286, 9.131, 21.583], [4.079, 9.267, 18.026], [2.15, 6.773, 19.189], [4.038, 8.805, 23.397], [0.476, 5.284, 19.739], [4.035, 2.51, 19.922], [9.203, 0.159, 17.849], [2.283, 1.159, 21.383], [0.543, 4.104, 17.986], [9.299, 5.43, 17.633], [6.243, 5.696, 17.512], [5.786, 3.88, 21.583], [0.694, 3.939, 15.888], [9.287, 3.883, 21.586], [5.891, 6.696, 19.169], [4.079, -0.008, 19.68], [4.036, 1.112, 23.337], [0.535, 6.364, 23.348], [4.038, 10.244, 21.866], [5.872, 8.275, 17.697], [7.537, 6.363, 23.342], [2.288, 3.883, 21.582], [4.048, 7.648, 19.336], [7.474, 0.071, 19.776], [0.581, 2.563, 19.429], [5.807, 1.457, 19.325], [0.539, 3.553, 23.396], [4.077, 5.118, 19.507], [5.786, 7.659, 22.973], [0.536, 10.246, 21.868], [7.563, 4.089, 17.751], [7.535, 3.553, 23.398], [0.61, 0.073, 19.708], [0.536, 8.807, 23.396], [9.284, 1.159, 21.386], [2.592, 3.259, 18.091], [2.275, 1.47, 19.332], [7.248, 5.742, 12.782], [9.265, 8.164, 17.619], [9.258, 1.585, 19.238], [9.246, 6.654, 19.262], [9.286, 7.659, 22.974], [9.288, 6.41, 21.389], [4.038, 6.363, 23.345], [5.786, 2.408, 22.972], [5.784, 1.158, 21.387], [0.536, 1.113, 23.339], [1.522, 2.788, 14.661], [7.535, 8.804, 23.397], [2.422, 0.33, 17.672], [5.784, 6.406, 21.389], [7.569, 7.874, 19.544], [9.287, 2.408, 22.972], [2.286, 7.66, 22.977], [7.457, 2.593, 19.286], [7.56, 5.304, 19.709], [0.537, 4.998, 21.874], [5.788, 9.13, 21.581], [4.037, 4.997, 21.872], [7.537, 1.112, 23.344], [0.425, 9.385, 18.097], [7.537, 4.995, 21.871], [2.285, 6.41, 21.392], [2.287, 2.408, 22.969], [7.538, 10.246, 21.87], [4.036, 3.554, 23.397], [1.748, 5.757, 17.57], [10.657, 6.742, 15.656], [0.198, 3.976, 11.167], [5.774, 5.673, 15.038], [3.027, 5.869, 12.751], [9.535, 10.258, 10.608], [0.428, 7.86, 19.517], [2.192, 8.338, 17.797], [0.475, 10.112, 12.034], [10.569, 1.333, 14.177], [5.539, 1.689, 15.441], [9.337, 2.935, 17.72], [1.433, 3.729, 12.783], [9.118, 2.12, 13.05], [-0.091, 8.122, 12.395], [6.14, 5.488, 10.539]]}, "run_times": ["melt and quench of 2 cells with the learned potential PET-MAD, 64 runs (160 atoms): 2,010 to 4,848 s each on 4 vCPUs (AMD EPYC, Intel Xeon).", "r²SCAN relaxation, 128 runs (160 atoms): 110 to 1,041 s each on 16 vCPUs (AMD EPYC, Intel Xeon).", "HSE06 single point, 4 runs (160 atoms): 398 to 559 s each on 16 vCPUs (AMD EPYC)."]}